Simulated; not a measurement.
{"title": "A matched pair for the selective deposition of P-doped Si: PH₃, with no inhibitor, on H-terminated Ge and on SiO₂", "precursor": "PH₃ [phosphine]", "series": ["Selective deposition: PH₃ [phosphine], with no inhibitor, on two surfaces. The first is each member in turn, and the second is amorphous SiO₂ with 4.1 OH per nm²", "Selective deposition: each precursor, with no inhibitor, on two surfaces. The first is Ge(100)-(2×1), with one H on each dimer atom, and the second is amorphous SiO₂ with 4.1 OH per nm²"], "method": "Plane-wave PAW DFT, on periodic slabs. Learned potentials quenched any glass and proposed the poses and paths, and r²SCAN+rVV10 refined the lowest, so it gives the structures, bond lengths and charges. The other functionals' energies are single points on those structures, with hybrids only where the slab has a gap. A lower pose or path may exist, and only a few sorts of first reaction were searched.", "known_errors": "Such calculations failed our test of whether they predict a measured selectivity. A kinetic rule, which we fixed beforehand, turned their energies into a call of growth on one surface, on the other, or with no selectivity. It was right for 22 of 50 published cases (44%), where always saying “no selectivity” is right for 25. Of the 25 selective cases it got 6 and had 3 backwards, and it called 9 of the other 25 selective. Where all the functionals agreed it was right for 19 of 38. On 24 further cases it got 11, as does that same guess. This tests the slabs, the energies and that rule together, and says nothing of any one energy's accuracy. The simpler comparisons of rates that are given here weren't tested themselves, and neither they nor the methods' agreement should be read as a forecast of whether or where a film grows. Each surface is one small, ideal patch, which is taken to stay as it is. A rate is that of the most reactive site that was found, however scarce, so a face with few such sites can seem as reactive as one with many. Steps, grain boundaries, dirt, later reactions, the precursor's decomposition in the gas and the growth of nuclei are left out, so a ratio of first steps' rates isn't a film's selectivity. This method's transition states missed our check against measurements: r²SCAN+rVV10 put 18 of 19, mostly of small molecules on silicon and metals, lower against the gas than experiments do, and was off by 0.38 eV on average (76% of their mean size, or 3.7 decades in a rate at 250 °C), and rev-vdW-DF2 by 0.30 eV (59%). A second check judged r²SCAN+rVV10's mean errors by pass marks that we fixed beforehand. Its measurements are mostly of small molecules, and its desorptions mostly of weakly bound ones, near 200 K. The 55 free-energy barriers to desorption from metals were 22% off, mostly too high, which passes, but is no better than guessing one value for all (rev-vdW-DF2 was 30% off, mostly too low, and misses). Without Au and Ag r²SCAN+rVV10's error is 32%, which would miss. The 31 on bare oxides and graphite were 18% off, which passes (rev-vdW-DF2 was 29% off, and misses). The 20 prefactors of desorption were 1.5 decades off, mostly too high, which only just passes, but is no better than guessing one value for all. The 16 free-energy barriers to a first reaction on metals were 26% off, mostly too low, which misses (rev-vdW-DF2 was 26% off, mostly too low, and misses). The 14 free-energy barriers to a layer's decomposition on metals were 51% off, mostly too high, which misses, and is no better than guessing one value for all (rev-vdW-DF2 was 50% off, and misses). The worst was four times too high, in a perfect layer that left its fragments no free site, and 3 more layers gave no value. The 10 chances that a precursor reacts at a collision were 4.2 decades off, too high in 8, which misses, and is no better than guessing one value for all (rev-vdW-DF2 was 4.0 decades off, too high in 8, and misses). About half of those references are our estimates from the dose that saturates a face, whereas the calculation is for its best site. The 12 chances that H₂ or CH₄ reacts at a collision with a metal were 1.6 decades off, too high in 12, which passes (rev-vdW-DF2 was 1.0 decades off, too high in 10, and passes). The 43 full layers' densities were 27% off, which misses. On metals the outcome was right for 42 of 43 molecules that react on heating, and 18 of 27 that leave whole, which misses. Another 5 of its slowest cases hadn't ended. No rate was checked for a precursor of Mo, Ru or Hf, on a native oxide, or for any precursor on a layer. Our H-terminated Ge(100) is taken to keep all its H, but a dimer's loss of H₂ costs only 1.3 eV on average in r²SCAN+rVV10. So a hot face has some bare dimers, whose reactions are left out, and can outweigh those that are given. The SiO₂ slab isn't in its lowest form. The values here count from the slab as it was prepared, unless they say otherwise.", "definitions": "Energies are electronic ones, in eV, with no zero-point term. A binding energy, a top and a reaction energy count from the surface and the molecule apart, and are negative where they lie lower. A reaction's top is its highest saddle, or what stands in for one, and its products may lie higher still. Its barrier is that top above the whole molecule's bound state, as it's given. No barrier was searched between that state and the gas or a path's start, so the desorption barrier is taken as the binding's size. A reaction's values are those of the site where its path was followed, and its product may lie lower at another. A table of the fastest reaction's rates takes each method's own fastest at each temperature. A star marks what is bound to the surface, and ·H a molecule or ligand that has taken up a hydrogen.", "rates": {"about": "Rates are by transition-state theory, from each named method's energies on r²SCAN+rVV10's structures, with a value for each temperature. The spread is the range of the methods' logarithms. rev-vdW-DF2 and optB88-vdW are close kin, so their agreement shows little. Gases are ideal, with their translation, rigid rotation, symmetry number and spin. Calculated vibrations are r²SCAN+rVV10's harmonic ones, of the whole molecule and of the surface's light atoms that it engages. A small imaginary one counts as real, and any under 50 cm⁻¹ is raised to that. Estimated vibrations come from a rule of ours, which turns a gas's rigid motions into soft vibrations and is fitted to calculated ones, so their prefactors are only typical ones. On 919 calculated states, most of them outside that fit, it misses the free energy's thermal part by 12% on average (about 13-fold in a rate at 280 °C), and by far more with bulky ligands, so it's shifted to match a like calculated state where there is one. Every site is taken to cover 0.2 nm², to match the calculated one, to ignore its neighbours and to trap each molecule that strikes it while it's empty. Desorption follows from that by detailed balance. “At once” marks a constant over kT/h, about 10¹³ s⁻¹, where this theory fails and no spread is given. A reaction's rate is how fast an unreacted site is converted for good, if that were its only reaction. A product can fall back until its by-product leaves, or until a further step uses it up, which is assumed to take a second. Only the time that a site spends unreacted is counted, so a rate can exceed that step's. The rate includes the wait for a molecule, so it can't exceed the collisions, and methods that all reach that limit may still differ on the barrier. Tunnelling, other conformers and a weakly bound molecule's free gliding are left out, so the spread isn't the whole error. These are single steps on an ideal face, and not rates of growth.", "celsius": [400, 500, 600], "pressures_Pa": {"precursor": 10}}, "surfaces": {"H-terminated Ge": {"is": "Ge(100)-(2×1), with one H on each dimer atom", "slab's_band_edges_from_the_vacuum_eV": {"r²SCAN+rVV10": {"highest_filled": -4.93, "lowest_empty": -3.54}, "HSE06-D3(BJ)": {"highest_filled": -5.11, "lowest_empty": -3.32}}}, "SiO₂": {"is": "amorphous SiO₂ with 4.1 OH per nm²", "note": "This is one patch of 1.5 nm² of one glass, whose sites differ from each other and from other patches'. It has strained small rings, and hollows about 5 Å deep.", "slab's_band_edges_from_the_vacuum_eV": {"r²SCAN+rVV10": {"highest_filled": -8.15, "lowest_empty": -1.93}, "HSE06-D3(BJ)": {"highest_filled": -9.09, "lowest_empty": -1.75}}}}, "precursor_on_the_clean_surfaces": {"H-terminated Ge": {"cell": "1.28 nm², 80 atoms before the gas, 2×2 k-points and 510 eV", "whole_molecule": {"held_by": "no bond or hydrogen bond, going by distances", "shortest_distances_Å": {"its P to the face's H": 2.92}, "binding_energy_eV": {"r²SCAN+rVV10": -0.23, "rev-vdW-DF2": -0.21, "optB88-vdW": -0.27, "HSE06-D3(BJ)": -0.33, "ωB97M-V": -0.3, "spread": "0.12 eV (52%)"}, "vibrations": "calculated", "desorption": {"log10_rate_constant_per_second": {"r²SCAN+rVV10": ["at once", "at once", "at once"], "rev-vdW-DF2": ["at once", "at once", "at once"], "optB88-vdW": [13.0, 13.1, 13.2], "HSE06-D3(BJ)": [12.6, 12.7, 12.8], "ωB97M-V": [12.8, 12.9, 13.0]}}}, "fastest_reaction_by_r²SCAN+rVV10_at_500_C": {"equation": "Ge–H* + PH₃ → Ge–PH₂* + H₂", "sort": "exchange of its H with the face's Ge–H", "lengths_at_its_top_Å": {"Ge–H, parting": 1.87, "P–H, parting": 1.67, "H–H, forming": 0.99, "P–Ge, forming": 2.74}, "barrier_eV": {"r²SCAN+rVV10": 2.11, "rev-vdW-DF2": 1.93, "optB88-vdW": 1.98, "HSE06-D3(BJ)": 2.19, "ωB97M-V": 2.62, "spread": "0.69 eV (33%)"}, "top_eV": {"r²SCAN+rVV10": 1.88, "rev-vdW-DF2": 1.72, "optB88-vdW": 1.71, "HSE06-D3(BJ)": 1.85, "ωB97M-V": 2.32, "spread": "0.61 eV (32%)"}, "reaction_energy_with_the_by_product_in_the_gas_eV": {"r²SCAN+rVV10": -0.32, "rev-vdW-DF2": -0.37, "optB88-vdW": -0.41, "HSE06-D3(BJ)": -0.39, "ωB97M-V": -0.25, "spread": "0.16 eV (50%)"}, "desorption_barrier_of_the_by_product_eV": {"r²SCAN+rVV10": 0.02, "rev-vdW-DF2": 0.02, "optB88-vdW": 0.04, "HSE06-D3(BJ)": 0.04, "ωB97M-V": 0.04, "spread": "0.02 eV"}, "vibrations": "calculated and estimated", "log10_prefactor_per_second_at_500_C": 11.6}, "log10_rate_of_the_fastest_reaction_per_site_per_second": {"r²SCAN+rVV10": [-10.6, -10.3, -8.9], "rev-vdW-DF2": [-11.0, -9.3, -8.0], "optB88-vdW": [-10.4, -9.2, -7.9], "HSE06-D3(BJ)": [-9.9, -10.1, -8.7], "ωB97M-V": [-10.3, -10.4, -10.5], "spread": [1.1, 1.2, 2.6]}, "other_reactions": [{"equation": "PH₃ → PH₂* + H*", "r²SCAN+rVV10": {"top_eV": 1.12, "reaction_energy_eV": -0.18}, "notes_on_the_results": {"doubts": ["At 500 °C its product mostly falls back."]}}]}, "SiO₂": {"cell": "1.45 nm², 101 atoms before the gas, 1×1 k-points and 540 eV", "whole_molecule": {"held_by": "1 hydrogen bond between its P and the face's H", "shortest_distances_Å": {"its P to the face's H": 2.31}, "bader_charge_of_the_bound_molecule_e": 0.07, "binding_energy_eV": {"r²SCAN+rVV10": -0.48, "rev-vdW-DF2": -0.47, "optB88-vdW": -0.56, "HSE06-D3(BJ)": -0.56, "ωB97M-V": -0.46, "spread": "0.10 eV (21%)"}, "vibrations": "calculated", "desorption": {"log10_prefactor_per_second_at_500_C": 14.3, "log10_rate_constant_per_second": {"r²SCAN+rVV10": [12.0, 12.3, 12.5], "rev-vdW-DF2": [12.1, 12.4, 12.6], "optB88-vdW": [11.4, 11.8, 12.1], "HSE06-D3(BJ)": [11.4, 11.8, 12.1], "ωB97M-V": [12.1, 12.4, 12.6], "spread": [0.7, 0.6, 0.5]}}}, "fastest_reaction_by_r²SCAN+rVV10_at_500_C": {"equation": "O–H* + PH₃ → O–PH₂* + H₂", "sort": "exchange of its H with the face's O–H", "lengths_at_its_top_Å": {"O–H, parting": 1.14, "P–H, parting": 1.73, "H–H, forming": 1.12, "P–O, forming": 1.93}, "barrier_eV": {"r²SCAN+rVV10": 2.99, "rev-vdW-DF2": 2.85, "optB88-vdW": 2.92, "HSE06-D3(BJ)": 3.07, "ωB97M-V": 3.19, "spread": "0.34 eV (11%)"}, "top_eV": {"r²SCAN+rVV10": 2.51, "rev-vdW-DF2": 2.38, "optB88-vdW": 2.36, "HSE06-D3(BJ)": 2.51, "ωB97M-V": 2.73, "spread": "0.37 eV (15%)"}, "reaction_energy_with_the_by_product_in_the_gas_eV": {"r²SCAN+rVV10": 0.12, "rev-vdW-DF2": 0.05, "optB88-vdW": -0.04, "HSE06-D3(BJ)": 0.1, "ωB97M-V": 0.13, "spread": "0.17 eV (142%)"}, "desorption_barrier_of_the_by_product_eV": {"r²SCAN+rVV10": 0.07, "rev-vdW-DF2": 0.06, "optB88-vdW": 0.08, "HSE06-D3(BJ)": 0.07, "ωB97M-V": 0.08, "spread": "0.02 eV"}, "vibrations": "calculated", "log10_prefactor_per_second_at_500_C": 11.0}, "log10_rate_of_the_fastest_reaction_per_site_per_second": {"r²SCAN+rVV10": [-17.0, -15.3, -13.4], "rev-vdW-DF2": [-16.7, -14.4, -12.7], "optB88-vdW": [-16.6, -14.3, -12.5], "HSE06-D3(BJ)": [-16.5, -15.3, -13.4], "ωB97M-V": [-17.4, -16.5, -14.7], "spread": [0.9, 2.2, 2.2]}, "other_reactions": [{"equation": "PH₃ → PH₂* + H*, with the H going to the face's O, opening one of the face's Si–O bonds", "r²SCAN+rVV10": {"top_eV": 1.92, "reaction_energy_eV": 0.66}, "notes_on_the_results": {"doubts": ["At 500 °C its product mostly falls back."]}}]}}, "comparison": {"about": "These are calculated steps on ideal slabs, and no forecast of whether or where a film grows, even where the methods agree. A rule that we built on such steps called 22 of 50 published cases of selective deposition rightly (44%), where always saying “no selectivity” gets 25. What follows comes from the same states as the rates above. The precursor's uptake is how often an empty site gains it for at least a second. Where the bound molecule stays that long, every collision is assumed to count, less any that a calculated saddle before that state turns back. Otherwise it's the collisions times the chance of its likeliest reaction that leaves its central atom there. It has a range where a product can fall back or carry that atom off, or where the whole molecule, if it ignored its neighbours, would fill most sites but leaves within a second, as the further step that uses that state up takes a second or no time. Where r²SCAN+rVV10 has a by-product leave within that second, its calculated exit is the further step, and gives no range.", "log10_of_the_precursor's_uptake_on_H-terminated Ge_over_that_on_SiO₂": {"r²SCAN+rVV10": ["2.4 to 9.7", "0.8 to 9.2", "0.7 to 8.3"], "rev-vdW-DF2": ["1.6 to 10.3", "1.4 to 9.1", "1.2 to 8.2"], "optB88-vdW": ["2.3 to 10.6", "1.6 to 9.4", "1.4 to 8.4"], "HSE06-D3(BJ)": ["2.6 to 9.8", "0.5 to 9.7", "0.4 to 8.7"], "ωB97M-V": ["4.1 to 8.3", "1.9 to 8.8", "0.2 to 8.2"], "spread": [2.5, 1.4, 1.2]}, "at_500_C": "By r²SCAN+rVV10, on H-terminated Ge the precursor is taken up by reacting (Ge–H* + PH₃ → Ge–PH₂* + H₂), at under 10^-10 s⁻¹, or at about 10^-6 s⁻¹ if the product of another path (PH₃ → PH₂* + H*), which can fall back, is used up at once. On H-terminated Ge every H is taken to stay, but some may leave as H₂ at this temperature, and the uptake at the freed atoms, which is left out, could be far faster and so overturn any lead of the other face's. On SiO₂ the precursor is taken up by reacting (O–H* + PH₃ → O–PH₂* + H₂), at under 10^-10 s⁻¹. Its calculated uptake is left undecided between the two by r²SCAN+rVV10 and HSE06-D3(BJ), but at least tenfold faster on H-terminated Ge by rev-vdW-DF2, optB88-vdW and ωB97M-V. It's under 10^-4 s⁻¹ on both by all 5 methods."}, "run_times": {"about": "Measured hours of all the calculations that this pair draws on, most of which other records share. A card is a GPU.", "programs": ["dft", "dft", "PET-MAD-S 1.6.0", "simple-dftd3 1.7"], "r²SCAN+rVV10": {"core_hours": 165.62}, "rev-vdW-DF2": {"core_hours": 15.51}, "optB88-vdW": {"core_hours": 12.0}, "HSE06-D3(BJ)": {"core_hours": 80.45}, "ωB97M-V": {"core_hours": 221.04, "card_hours": 0.01}, "searches, and other runs": {"core_hours": 72.34, "card_hours": 0.1}}}